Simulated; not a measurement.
{"step": "H in the O vacancy + H on a nearby anion → the vacancy + H₂, in a cell of charge +2", "site": "a vacancy of O", "place": "1.7 Å into the amorphous In₃GaZn₂O₈ from interface 2, amorphous In₃GaZn₂O₈ over amorphous Al₂O₃", "stack": "amorphous Al₂O₃ on amorphous In₃GaZn₂O₈", "series": ["the reactions of one O vacancy (at O109, a vacancy of O) in a stack of amorphous Al₂O₃ on amorphous In₃GaZn₂O₈, by the reagent", "the step H in the O vacancy + H on a nearby anion → the vacancy + H₂, in a cell of charge +2, at the O vacancy of amorphous In₃GaZn₂O₈ in a stack of amorphous Al₂O₃ on amorphous In₃GaZn₂O₈, by its depth at interface 2, amorphous In₃GaZn₂O₈ over amorphous Al₂O₃", "H in the O vacancy + H on a nearby anion → the vacancy + H₂, in a cell of charge +2, at the vacancy that O109 leaves in a stack of amorphous Al₂O₃ on amorphous InGa₃Zn₂O₈, and in stacks made from the same glass, by the channel's share of In among In and Ga"], "model": "The clean cell has 270 atoms and is 11.0 × 11.0 Å in the plane. It repeats 15 Å of amorphous In₃GaZn₂O₈ and 12 Å of amorphous Al₂O₃, with no vacuum. The periodic stack has 15 Å of amorphous In₃GaZn₂O₈ and 12 Å of amorphous Al₂O₃, with two abrupt interfaces and no hydrogen. Both glasses were melted and quenched together, with walls to keep their cations from mixing, on the learned potential NEP89, and then annealed on the learned potential PET-MAD, while a restraint kept the layers from polarising along the normal. This one was chosen from 8 that r²SCAN relaxed, by their energies, gaps, built-in fields and odd coordinations. It was quenched as InGaZnO₄, and In then replaced half of the Ga, evenly in depth and on the sites with more neighbours. r²SCAN aged it by keeping whichever of 882 local disturbances lowered it, and relaxed its atoms and its period at a fixed area. The glass rearranged on that replacement, with atoms moving by up to 2.1 Å, so a site may have other neighbours than in the InGaZnO₄ stack. It is one model of many possible local structures.", "method": "Plane-wave PAW DFT in our DFT code, with waves that fade out about a cutoff of 510 eV and end at 561, the one k-point (¼, ¼, ¼) and 0.01 eV of Gaussian smearing. A model of springs sketched routes for this step, with its possible partners and the sides from which they meet. A learned potential followed those, and proposed 4 routes. The meta-GGA r²SCAN took a single point at each one's top, and relaxed the ends of the lowest 3, with all atoms free in a fixed lattice. It ran a climbing-image nudged elastic band of five inner images on 2 of them, and the one with about the lowest top is given, with a preference for the named bonds and for low ends. That path dipped under an end, so it was run again from the dip. The screened hybrid HSE06 then relaxed that route's ends and band again. The values in the double range-separated hybrid HISS are single points on HSE06's structures. A charge's periodic images are removed by this study's own solution of Komsa and Pasquarello's model for layered dielectrics. A band edge is the bulk's in the same functional, lined up by the potential in its layer. Every functional's start, top and end were solved with a search for lower electronic states. This is one step at one site of one model, and another mechanism can be lower. The energies have no vibrations, tunnelling or temperature.", "known_errors": "Against 10 measured activation energies of H₂'s reaction with dangling bonds and of the H's loss, with zero-point terms, HSE06 was 0.35 eV off on average (16% of their size). That missed our marks, but beat predicting no change between like cases. The others' mean misses were: HISS 0.36 eV (17%), r²SCAN 0.39 eV (18%). At the Si and Ge of a channel, its barriers counted from H₂ in the gas were on average 0.33 eV too low (21%), and its energies to free an H atom 0.48 eV too high (18%). Some of the measured barriers count from H₂ dissolved in the oxide, which could move that first error by 0.1 eV (6%) either way. Those are all in Si, SiGe, SiC or SiO₂, and no other material's, passivant's or step's energy was checked. In 162 cases drawn at random, a wider search from another seed found a top over 0.1 eV lower in r²SCAN for 11, by up to 1.05 eV (65% of its barrier). In 124 cases, VASP's r²SCAN barrier on the same structures differed by 0.01 eV on average (0.9%).", "notes": ["In HSE06 and r²SCAN an atom over 5 Å away moves by over 0.4 Å between the ends, so the energies may include a change in the stack itself.", "In r²SCAN another route's end, with the products placed otherwise, lies 0.16 eV under this one's, so the barrier from there is that much higher."], "conventions": "The reaction energy is the end's less the start's. Each is this route's own local minimum, with the reactants or the products side by side, and their lowest form can lie well under it. Atoms keep their numbers in the clean stack, but for added ones and the site's own H, which follow those, and z runs across the layers. Each near atom is given in one periodic image, so a bond may cross the cell's edge. An IAO charge is an atom's charge in our DFT code's intrinsic atomic orbitals. This thin cell's gap is wider than the bulk's, so it can hold a carrier on atoms that it would leave in a thick layer.", "bonds_in_HSE06": {"broken": ["Zn46–O77", "Zn46–O128", "Zn49–H271", "Zn55–H271", "O65–H272"], "formed": ["Ga5–O96", "Zn46–O65", "Zn46–O136", "Zn49–O256", "O89–Al143", "H271–H272"]}, "barrier_eV": {"HSE06": 1.41, "HISS": 1.58, "r²SCAN": 1.33}, "reverse_barrier_eV": {"HSE06": 0.06, "HISS": 0.11, "r²SCAN": 0.06}, "reaction_energy_eV": {"HSE06": 1.35, "HISS": 1.47, "r²SCAN": 1.27}, "agreement_of_the_functionals": {"spread_of_the_barrier": "0.25 eV, or 18% of HSE06's barrier", "all_give_the_reaction_energy_one_sign": true}, "paths": {"HSE06": {"distance_along_it_angstrom": [0.0, 0.85, 1.84, 2.7, 3.65, 4.57, 5.92], "uncorrected_energy_eV": [0.0, 0.11, 0.34, 0.44, 0.59, 1.42, 1.34], "lengths_angstrom": {"Ga5–O96": [2.65, 2.48, 2.51, 2.36, 2.14, 2.1, 2.1], "In32–H271": [2.75, 2.79, 2.79, 2.8, 2.75, 2.81, 2.59], "In35–H271": [2.6, 2.59, 2.72, 2.79, 2.72, 2.8, 3.45], "Zn46–O65": [3.05, 2.22, 2.07, 2.03, 2.02, 1.99, 1.99], "Zn46–O77": [2.13, 2.13, 2.52, 3.04, 3.04, 2.94, 2.97], "Zn46–O128": [1.98, 2.04, 2.31, 3.02, 3.21, 3.27, 3.41], "Zn46–O136": [3.3, 3.19, 2.77, 2.19, 2.12, 2.14, 2.09], "Zn49–O256": [3.07, 3.06, 2.73, 2.36, 2.13, 2.06, 2.04], "Zn49–H271": [1.71, 1.76, 1.77, 1.81, 2.39, 2.86, 2.93], "Zn55–H271": [1.68, 1.68, 1.65, 1.63, 1.6, 1.81, 2.02], "O65–H272": [0.97, 0.96, 0.96, 0.96, 0.98, 1.56, 2.37], "O89–Al143": [2.81, 2.78, 2.65, 2.4, 2.13, 2.08, 2.05], "H271–H272": [2.99, 2.7, 2.69, 2.36, 1.66, 0.84, 0.76]}}, "r²SCAN": {"distance_along_it_angstrom": [0.0, 0.89, 1.67, 2.79, 3.65, 4.6, 5.85], "uncorrected_energy_eV": [0.0, 0.08, 0.15, 0.45, 0.6, 1.34, 1.26], "lengths_angstrom": {"Ga5–O96": [2.51, 2.31, 2.22, 2.18, 2.11, 2.09, 2.09], "In32–H271": [2.76, 2.8, 2.85, 2.83, 2.73, 2.79, 2.6], "In35–H271": [2.58, 2.59, 2.75, 2.81, 2.76, 2.84, 3.45], "Zn46–O65": [3.01, 2.14, 2.11, 2.04, 2.02, 2.0, 2.0], "Zn46–O77": [2.13, 2.14, 2.21, 2.95, 2.99, 2.91, 2.93], "Zn46–O128": [1.98, 2.04, 2.07, 2.91, 3.15, 3.23, 3.36], "Zn46–O136": [3.28, 3.17, 3.11, 2.24, 2.15, 2.15, 2.1], "Zn49–O256": [3.17, 3.16, 2.45, 2.32, 2.13, 2.06, 2.04], "Zn49–H271": [1.71, 1.76, 1.75, 1.8, 2.36, 2.83, 2.92], "Zn55–H271": [1.66, 1.66, 1.61, 1.6, 1.57, 1.78, 2.0], "O65–H272": [0.97, 0.97, 0.96, 0.97, 0.98, 1.58, 2.36], "O89–Al143": [2.77, 2.71, 2.54, 2.25, 2.13, 2.08, 2.05], "H271–H272": [2.98, 2.69, 2.57, 2.34, 1.68, 0.84, 0.76]}}}, "hydrogen's_vibrations_in_r²SCAN": {"moving_atoms_with_all_others_held": ["H271", "H272"], "harmonic_modes_per_cm": {"start": [597, 633, 841, 1115, 1486, 3512], "top": [19, 481, 896, 1086, 1318, 2878], "end": [274, 435, 501, 753, 927, 4077]}, "note": "The top's unstable mode needs atoms that are held here, so it isn't among these, and the top's zero-point term keeps a mode too many.", "zero_point_energy_to_add_eV": {"barrier": {"H": -0.093, "D": -0.066}, "reverse_barrier": {"H": -0.018, "D": -0.013}, "reaction_energy": {"H": -0.075, "D": -0.053}}}, "rates": {"about": "Estimates as (kT/h) exp(−barrier/kT), with any zero-point term above, and with no entropy or tunnelling. They are for atoms that already lie as at that end, so the supply of a reactant isn't in them. A barrier under 0.15 eV has none, nor has a path with no top between its ends, or an end that is held or that lies over a dip. The isotope ratio is from the harmonic partition functions of the modes above. An error of 0.1 eV is a factor of 18 at 125 °C, and of 6 at 400 °C.", "forward at 125 °C": {"log10_per_second": {"HSE06": -3.8, "HISS": -5.9, "r²SCAN": -2.7}, "spread_in_decades": 3.2, "rate_over_that_with_D_for_every_moving_H": 1.7}, "forward at 400 °C": {"log10_per_second": {"HSE06": 3.3, "HISS": 2.0, "r²SCAN": 3.9}, "spread_in_decades": 1.9, "rate_over_that_with_D_for_every_moving_H": 1.3}}, "electrons_in_HSE06": {"gap of amorphous In₃GaZn₂O₈, eV": 2.26, "start": {"iao_charges": {"H271": -0.51, "H272": 0.38, "Zn49": 1.5, "Zn55": 1.5, "In35": 1.14, "In32": 1.26, "O65": -0.77}}, "top": {"iao_charges": {"H271": -0.17, "H272": 0.12, "Zn49": 1.53, "Zn55": 1.53, "In35": 1.15, "In32": 1.26, "O65": -0.95}}, "end": {"iao_charges": {"H271": 0.03, "H272": 0.0, "Zn49": 1.53, "Zn55": 1.53, "In35": 1.15, "In32": 1.25, "O65": -0.97}}}, "ends_in_HSE06": {"start": [{"atom": "H271", "bonds_angstrom": {"Zn55": 1.677, "Zn49": 1.714}, "bond_angles_degrees": [117.4]}, {"atom": "H272", "bonds_angstrom": {"O65": 0.967}}, {"atom": "Zn49", "bonds_angstrom": {"H271": 1.714, "O63": 2.076, "O80": 2.106, "O94": 2.113, "O88": 2.135}}, {"atom": "Zn55", "bonds_angstrom": {"H271": 1.677, "O120": 1.881, "O136": 1.959, "O116": 1.989}, "bond_angles_degrees": [95.7, 101.4, 107.2, 107.5, 112.5, 130.5]}, {"atom": "In35", "bonds_angstrom": {"O256": 2.017, "O231": 2.066, "O126": 2.086, "O91": 2.215, "O65": 2.283}}, {"atom": "In32", "bonds_angstrom": {"O256": 2.006, "O209": 2.085, "O80": 2.174, "O257": 2.188, "O135": 2.192}}, {"atom": "O65", "bonds_angstrom": {"H272": 0.967, "In19": 2.143, "In35": 2.283}, "bond_angles_degrees": [114.4, 120.9, 122.3]}], "end": [{"atom": "H271", "bonds_angstrom": {"H272": 0.76}}, {"atom": "H272", "bonds_angstrom": {"H271": 0.76}}, {"atom": "Zn49", "bonds_angstrom": {"O63": 1.966, "O256": 2.042, "O80": 2.05, "O94": 2.267}, "bond_angles_degrees": [77.1, 78.4, 103.4, 114.5, 116.8, 138.8]}, {"atom": "Zn55", "bonds_angstrom": {"O120": 1.829, "O116": 1.855, "O136": 1.932}, "bond_angles_degrees": [104.4, 112.5, 129.5]}, {"atom": "In35", "bonds_angstrom": {"O231": 2.024, "O126": 2.058, "O256": 2.065, "O91": 2.261, "O65": 2.383}}, {"atom": "In32", "bonds_angstrom": {"O256": 2.098, "O209": 2.106, "O257": 2.124, "O135": 2.147, "O80": 2.169}}, {"atom": "O65", "bonds_angstrom": {"Zn46": 1.992, "In19": 2.069, "In35": 2.383, "In22": 2.415}, "bond_angles_degrees": [83.1, 93.7, 96.7, 109.6, 112.5, 149.7]}]}, "near_atoms_in_HSE06_angstrom": {"start": {"H272": [1.31, -0.11, 0.22], "H271": [-1.66, -0.36, 0.01], "O65": [0.9, 0.37, 0.95], "Zn55": [-1.25, 0.98, -0.91], "Zn46": [3.36, 1.23, -0.62], "O136": [0.35, 1.35, -1.98], "In35": [-0.47, -0.92, 2.25], "O256": [-1.15, -2.57, 1.32], "O116": [-1.28, 2.55, 0.31], "In19": [0.79, 2.51, 1.02], "O126": [-1.36, 0.89, 2.77], "O208": [0.64, -1.2, -2.99], "O114": [2.86, -0.67, -1.24], "O135": [0.88, -2.88, -0.79], "O231": [1.41, -1.56, 2.81], "Al181": [1.83, -1.92, -1.91], "In32": [-1.3, -3.02, -0.63], "Zn49": [-3.32, -0.62, 0.34], "O120": [-2.48, 1.3, -2.29], "Al185": [0.64, 0.48, -3.48], "In22": [2.6, 0.14, 2.83], "O209": [-1.93, -2.2, -2.45], "O88": [-3.84, 1.35, 0.99], "O96": [1.4, 3.66, -0.52], "Al143": [0.91, 3.04, -2.15], "O131": [2.51, 2.25, 2.29], "Al166": [-0.59, -2.39, -3.57], "O77": [4.19, 0.12, 1.0], "O80": [-3.42, -2.55, -0.5], "O91": [-1.81, -1.81, 3.78], "O94": [-4.45, -0.27, -1.42], "Al148": [-3.75, -1.88, -2.21], "O118": [-0.69, 4.04, -2.41], "O63": [-4.38, -1.02, 2.08], "O257": [-0.72, -5.06, -0.11], "Ga5": [1.15, -4.71, -0.43], "O128": [4.39, 2.76, 0.09], "Ga15": [-5.29, 0.61, 1.97], "O89": [2.02, -5.39, -1.91]}, "top, those over 0.1 Å from the start": {"H272": [0.0, 0.0, 0.0], "H271": [-0.67, -0.35, -0.36], "O65": [1.22, 0.6, 0.78], "Zn55": [-1.15, 1.26, -1.02], "Zn46": [2.23, 0.89, -0.91], "O136": [0.5, 1.5, -2.02], "In35": [-0.45, -0.85, 2.38], "O256": [-1.6, -1.98, 1.09], "In19": [0.84, 2.6, 1.13], "O114": [2.85, -0.87, -1.38], "O135": [0.86, -3.15, -0.84], "O231": [1.41, -1.56, 2.65], "Al181": [1.78, -2.13, -1.94], "Zn49": [-3.31, -0.98, 0.53], "O120": [-2.42, 1.12, -2.34], "In22": [2.62, 0.2, 2.64], "O88": [-3.69, 1.21, 0.99], "O96": [1.36, 3.86, -0.4], "Al143": [1.0, 3.35, -2.2], "O131": [2.57, 2.4, 2.41], "O77": [4.24, 0.14, 1.11], "O80": [-3.42, -2.68, -0.59], "O63": [-4.38, -1.05, 2.19], "O257": [-0.82, -5.08, -0.07], "Ga5": [1.1, -5.05, -0.47], "O128": [4.57, 2.88, 0.18], "O89": [1.81, -5.74, -2.18]}, "end, those over 0.1 Å from the start": {"H272": [-0.56, -0.43, -0.53], "H271": [-0.96, -0.57, -1.16], "O65": [1.08, 0.57, 0.87], "Zn55": [-1.19, 1.43, -1.05], "Zn46": [2.09, 0.81, -0.84], "O136": [0.49, 1.48, -2.0], "In35": [-0.37, -0.74, 2.23], "O256": [-1.58, -1.91, 1.03], "O116": [-1.25, 2.65, 0.35], "In19": [0.83, 2.6, 1.16], "O114": [2.81, -0.88, -1.35], "O135": [0.85, -3.17, -0.85], "O231": [1.43, -1.55, 2.68], "Al181": [1.77, -2.15, -1.94], "Zn49": [-3.32, -0.99, 0.51], "O120": [-2.44, 1.09, -2.35], "In22": [2.64, 0.21, 2.68], "O88": [-3.7, 1.25, 0.99], "O96": [1.35, 3.85, -0.38], "Al143": [1.01, 3.35, -2.19], "O131": [2.58, 2.41, 2.41], "O77": [4.22, 0.14, 1.11], "O80": [-3.42, -2.71, -0.6], "O91": [-1.73, -1.77, 3.71], "O257": [-0.81, -5.08, -0.05], "Ga5": [1.11, -5.06, -0.46], "O128": [4.58, 2.89, 0.21], "O89": [1.8, -5.76, -2.18]}}, "other_routes_in_r²SCAN": ["Its top lies 0.00 eV over the given one's."], "run_times": ["r²SCAN relaxation in our DFT code (270 atoms): 64 s on 16 vCPUs (AMD EPYC).", "r²SCAN single point with a search for lower states in our DFT code, 4 runs (270 to 271 atoms): 129 to 204 s each on 16 vCPUs (AMD EPYC, Intel Xeon).", "sketches of the reaction's routes from a model of springs: 5 s on 2 vCPUs (AMD EPYC).", "searches for saddles and their ends with a learned potential, and not DFT (271 atoms): 41 s on one shared H100.", "r²SCAN single point in our DFT code, 4 runs (271 atoms): 47 to 149 s each on 16 vCPUs (AMD EPYC, Intel Xeon).", "r²SCAN relaxation of a reaction's end in our DFT code, 8 runs (271 atoms): 80 to 416 s each on 16 vCPUs (AMD EPYC, Intel Xeon).", "r²SCAN elastic band in our DFT code, 3 runs (271 atoms): 1,397 to 2,065 s each on 16 vCPUs (Intel Xeon).", "HSE06 relaxation in our DFT code (270 atoms): 32 s on one H200.", "HSE06 single point with a search for lower states in our DFT code (270 atoms): 598 s on 32 vCPUs (AMD EPYC).", "HSE06 relaxation of a reaction's end in our DFT code, 2 runs (271 atoms): 19 to 22 s each on one H200.", "HSE06 elastic band in our DFT code (271 atoms): 134 s on one H200.", "HSE06 single point with a search for lower states in our DFT code, 3 runs (271 atoms): 36 to 46 s each on one H200.", "HISS single point with a search for lower states in our DFT code, 3 runs (271 atoms): 53 to 64 s each on one H200.", "HISS single point with a search for lower states in our DFT code (270 atoms): 909 s on 32 vCPUs (Intel Xeon).", "r²SCAN displacements of hydrogen in our DFT code, 3 runs (271 atoms): 256 to 888 s each on 16 vCPUs (AMD EPYC, Intel Xeon)."]}